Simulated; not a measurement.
{"formula": "Zr2CoP2", "space_group": "P6_3/mmc", "property": "electric field gradients and quadrupole couplings", "method": {"name": "r²SCAN", "program": "dft", "known_error": "In our tests on 74 crystals, none a known magnet or with a U, 83 quadrupole couplings lay typically 10% from the measured ones, but small ones can be far off, and in four salts with nearly degenerate d orbitals Fe's Mössbauer splittings were mostly 1.6 to 3 times too large."}, "notes": ["The gradients are for atoms at rest. Vzz is the tensor's principal value of largest size. A coupling is the size of eQVzz/h, for the isotope's tabulated quadrupole moment Q (Stone, IAEA, INDC(NDS)-0833, 2021). A site's number counts its element's sites in the structure's order.", "The gradients are those of the magnetic state, whose order, uneven filling of the orbitals or slight distortion can give a site a gradient or an asymmetry that the structure's symmetry forbids. Where it makes a site's atoms differ, the largest is given. An NQR line leaves out the hyperfine field of that order, which would split it.", "The remaining notes are on the crystal's structure and ground state.", "r²SCAN puts the magnetic metals Cr, Fe and Co too low in energy beside many of their compounds, so one that has been made can seem unstable, most of all where that element is among its competing phases.", "A non-collinear magnetic order, of which none was calculated, may be lower.", "r²SCAN can give a metal moments that are too large, or that the real one lacks, and can choose the wrong order."], "caution": "Some of these results are doubtful; see the notes after them.", "values": {"sites": {"Zr": {"Vzz_1e21_V_per_m2": -1.26, "asymmetry": 0.03, "isotope": "91Zr", "quadrupole_coupling_size_MHz": 5.37, "highest_NQR_line_MHz": 1.61}, "Co": {"Vzz_1e21_V_per_m2": 9.73, "asymmetry": 0.12, "Vzz_axis": "along c", "isotope": "59Co", "quadrupole_coupling_size_MHz": 98.8, "highest_NQR_line_MHz": 21.1}, "P1": {"Vzz_1e21_V_per_m2": 3.21, "asymmetry": 0.01}, "P2": {"Vzz_1e21_V_per_m2": 0.03}}}, "structure": {"cell": {"a": 3.83, "c": 12.581}, "sites": [["Zr", "4f", "1/3", "2/3", 0.6135], ["Co", "2b", 0, 0, 0.25], ["P", "2a", 0, 0, 0], ["P", "2c", "1/3", "2/3", 0.25]], "relaxed_in": "r²SCAN", "starting_structure": "a guess, made by putting other elements into another crystal's structure, and relaxing or resizing it with learned potentials"}, "ground_state": {"method": "r²SCAN", "program": "dft", "energy_above_hull_meV_per_atom": 24, "magnetic_order": "antiferromagnetic"}, "notes_on_the_results": {"notes": ["By Löwdin's projections, Co's d orbitals hold 7.98 electrons, and dxy + dx²−y² − (dxz + dyz)/2 − dz² is +0.16, with z along the axis of Vzz. These counts move charge from anions to cations, so they compare only between sites with like neighbours, and to about 0.03 electron. A positive imbalance makes Vzz more positive, but uneven p orbitals, which aren't counted, often outweigh it.", "At Zr, P1 and P2, a coarser mesh of k-points may change the gradient by up to a quarter, or by 0.04 × 10²¹ V/m² where it is small.", "At P2 the asymmetry comes out as 0.91. Only Vzz is given as a value, and it shows only that the gradient is near zero, since in a metal so small a one may be mostly the k-mesh's noise.", "Where the asymmetry is near 1, Vzz's sign and axis say little."]}, "run_times": {"this_property": ["r²SCAN single point with electric field gradients, 2 runs (20 atoms, spin-polarised): 33 s (288 k-points) and 66 s (616 k-points) on 16 vCPUs (AMD EPYC).", "r²SCAN single point (20 atoms, 384 k-points, spin-polarised): 52 s on 16 vCPUs (AMD EPYC).", "Together these used 40 vCPU-minutes."]}}